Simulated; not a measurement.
{"material": "amorphous Al₆₄Sr₂₂Hf₇Si₇ oxide", "nominal_atomic_percent": {"Al": 26.02, "Hf": 2.85, "O": 59.35, "Si": 2.85, "Sr": 8.94}, "how_its_cells_were_made": "The learned potential PET-MAD-S 1.6 cooled 6 melts of about 100 atoms (starting temperature 3500 to 4000 K) at 76 to 88 K/ps, with its pressure corrected to DFT's, to 45% of their starting temperature, and then to 300 K in a few ps. VASP, in r²SCAN+rVV10 without spin, then relaxed each glass's atoms and volume at 0 K. Springs kept the hot anions from pairing. So fast a quench leaves more disorder than a real glass has, and the composition may really crystallise or unmix.", "cell": "Number 3 of 6. One cell's values scatter about the glass's.", "atoms_in_the_cell": {"Al": 26, "Hf": 3, "O": 60, "Si": 3, "Sr": 9}, "structure": {"method": "A learned potential's quench, last relaxed in r²SCAN+rVV10 by our DFT code.", "cubic_cell_side_angstrom": 11.03, "positions_angstrom": {"Al": [[9.78, 2.35, 5.02], [7.97, 8.78, 7.4], [2.66, 4.73, 8.47], [5.66, 7.36, 6.95], [5.98, 1.32, 0.53], [7.9, 10.68, 9.92], [9.09, 5.45, 3.38], [9.57, 7.73, 2.41], [10.74, 9.53, 10.07], [0.96, 10.55, 5.29], [8.05, 2.95, 2.16], [4.51, 1.9, 8.76], [7.05, 2.02, 4.84], [0.88, 7.61, 4.07], [2.06, 10.45, 8.03], [6.41, 5.11, 5.0], [1.06, 7.95, 1.04], [4.57, 3.32, 6.33], [0.11, 3.76, 7.79], [7.49, 6.41, 0.88], [10.15, 10.51, 1.38], [5.47, 10.82, 3.1], [6.14, 9.19, 0.71], [7.46, 2.05, 7.77], [2.27, 1.98, 6.94], [8.39, 7.6, 9.67]], "Hf": [[3.63, 7.61, 9.89], [10.07, 0.56, 7.44], [8.62, 5.1, 6.99]], "O": [[1.99, 6.46, 4.87], [0.61, 9.68, 0.6], [3.87, 4.5, 2.26], [9.97, 3.73, 6.16], [9.5, 9.43, 2.55], [1.78, 8.08, 2.62], [5.76, 1.59, 7.59], [10.37, 6.7, 3.73], [7.66, 3.77, 8.07], [4.92, 0.84, 1.82], [3.52, 2.07, 5.71], [7.41, 8.06, 0.24], [1.07, 0.75, 6.76], [8.19, 5.18, 4.87], [2.26, 9.77, 6.39], [7.56, 1.96, 0.83], [1.32, 0.29, 3.72], [10.55, 7.17, 1.14], [8.44, 2.27, 3.78], [10.36, 5.37, 8.0], [3.9, 4.87, 5.7], [10.24, 0.61, 5.34], [4.05, 10.06, 3.75], [5.99, 5.53, 0.99], [7.71, 9.18, 9.06], [6.07, 3.39, 5.4], [6.32, 0.51, 4.45], [2.46, 6.25, 7.49], [10.43, 2.26, 8.3], [8.39, 7.09, 7.8], [6.35, 9.47, 2.43], [3.64, 5.46, 9.8], [2.83, 9.2, 9.01], [4.1, 3.53, 8.06], [9.31, 9.69, 6.86], [6.57, 8.79, 6.38], [6.41, 10.74, 10.84], [6.43, 5.8, 6.6], [0.16, 2.72, 3.96], [10.46, 1.04, 2.0], [4.95, 2.22, 10.4], [0.34, 10.34, 8.67], [5.65, 5.83, 3.62], [5.27, 7.33, 8.64], [9.17, 4.3, 2.08], [1.69, 3.62, 6.96], [1.29, 4.08, 9.39], [4.25, 7.46, 5.87], [4.52, 8.49, 0.47], [8.15, 6.72, 2.48], [8.21, 5.93, 10.36], [3.06, 0.99, 8.3], [10.15, 7.98, 9.62], [0.25, 8.93, 5.0], [8.18, 1.69, 6.2], [9.4, 10.46, 10.82], [6.43, 3.55, 2.7], [1.88, 7.16, 10.81], [8.25, 0.79, 8.68], [1.85, 2.17, 2.02]], "Si": [[0.64, 1.57, 2.92], [5.45, 4.78, 2.36], [3.14, 6.29, 6.02]], "Sr": [[10.63, 5.44, 10.51], [2.91, 3.54, 0.3], [8.46, 10.14, 4.58], [2.34, 3.82, 4.07], [4.58, 10.48, 6.06], [5.98, 4.99, 9.43], [2.75, 10.73, 1.83], [0.24, 7.77, 7.37], [4.27, 7.79, 3.13]]}}, "density": {"method": "The volume that VASP's r²SCAN+rVV10 gave after the learned potential's quench.", "known_error": "It was 4% from the measured density (root mean square) in 45 oxide glasses and dense films.", "g_per_cm3": 3.8}, "thermal_conductivity": {"method": "Calculated by the harmonic theory of Allen and Feldman, in r²SCAN+rVV10 without spin, by our plane-wave PAW DFT code. That relaxed the cell's atoms again at its volume, to 0.003 eV/Å, and found its force constants by perturbation theory, at 500 eV and Γ. They were interpolated to 4×4×4 wavevectors, with the long-ranged forces of the Born charges. A mode's diffusivity sums its couplings to the others by the heat flux, and we gave that sum's delta function a Gaussian's standard deviation of 1.3 meV, which is four spacings of the lower half of the modes. The modes have Bose–Einstein statistics, and the structure is frozen at every temperature. Anharmonicity, the long free paths of sound waves, any electrons' heat and a film's interfaces are left out.", "known_error": "It usually reads low, and it failed its check on films. For about 55 bulk oxide glasses at room temperature, it gave a median 0.8 of the measured value, and 0.65 to 1.1 for eight in ten. About a quarter of those were measured as diffusivities, which we multiplied by our own heat capacities. For 19 oxide and nitride films the median was 0.8 too, but that range was 0.5 to 1.6, and it predicted the changes between one laboratory's films no better than assuming none. In–Zn and In–Ga–Zn oxides read 0.45 to 0.75, and no oxide of Hf or Zr could be checked. Other temperatures are nearly unchecked, and the cold values can be much lower still, as Si₃N₄'s was at 100 K.", "cautions": ["Some of these results are doubtful; see the notes after them."], "at_300_k_w_per_m_k": 0.834, "along_x_y_and_z_at_300_k_w_per_m_k": [0.864, 0.78, 0.857], "by_temperature_w_per_m_k": {"100 K": 0.41, "150 K": 0.571, "200 K": 0.687, "250 K": 0.772, "300 K": 0.834, "400 K": 0.915, "500 K": 0.963, "600 K": 0.992}, "notes_on_the_results": {"cautions": ["In this cell, some interpolated modes away from Γ are imaginary, and are left out."]}}, "dielectric_response": {"method": "Perturbation theory in r²SCAN+rVV10 by our DFT code, on a shifted 2×2×2 mesh, with the ions' part from the harmonic modes at Γ. One soft mode can dominate that part in a cell.", "known_error": "These weren't themselves checked against measurements. In 356 oxide cells both constants were a median 2% above those of a method in VASP, whose static constant erred by about 25% against measured oxides. That one was 1.6 to 1.8 times too high for five of nine films with much La or Zr, and only 0.4 to 0.6 of the four highest measured constants, those of Nb₂O₅, SrTa₂O₆, LaLuO₃ and a bismuth borate.", "electronic_dielectric_constant": 2.82, "static_dielectric_constant": 10.1, "mean_born_charges_e": {"Al": 2.62, "Hf": 4.27, "O": -1.87, "Si": 3.0, "Sr": 2.45}}, "run_times": ["r²SCAN+rVV10 relaxation, perturbation theory with a field and Allen–Feldman sums in our DFT code (101 atoms): 534 s on 16 vCPUs (AMD EPYC)."]}